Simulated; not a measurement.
{"material": "amorphous La₀.₈Sr₀.₂O₁.₄ on GaN", "family": "amorphous insulators on GaN and silicon carbide", "design": {"channel": "GaN", "host": "La", "guest": "Sr", "share": 0.2, "nitrogen": 0}, "what": "one periodic stack of amorphous La₀.₈Sr₀.₂O₁.₄ and GaN(0001), with two interfaces", "formula": "Ga120La32Sr8H18N120O65", "method": "Quenched from the melt with the learned potential PET-MAD, and partly relaxed in r²SCAN with the channel's inner planes held. The barriers use this stack's line-up, HSE06 edges for the channel, and dielectric-dependent PBE0 edges for the vibrating glass. The channel is two mirrored halves, whose backs are capped with hydrogen and face each other across a gap.", "check_against_measurements": {"summary": "Barriers for holes were compared with 18 photoemission values from three groups, mostly of simple oxides on GaN. A change of insulator within one group's values was 0.63 eV off, against 1.03 eV for predicting no change, but among the metal oxides alone it was hardly better than predicting no change. Barriers for electrons failed the same check (1.6 eV off, no better than no change), and oxynitrides, the interface's own dipole and the other properties are unchecked.", "properties": {"barrier for holes": {"bar": "missed, with an error in a change of 0.63 eV, where 0.5 was allowed and predicting no change gives 1.03", "least_change_taken_as_resolved": "0.65 eV"}}, "failed": {"barrier for electrons": "an error in a change of 1.63 eV, against a bar of 0.50 and 1.60 for predicting no change"}}, "known_limit": "Against 12 measured cases on GaN and SiC, ten of this method's conduction edges were within about 0.8 eV, as often high as low. MgO's was about 3 eV too low, and that of an oxide of Al and Ti 1.5 eV too high. So a change in the barrier for electrons between insulators was no better than predicting none.", "caveats": ["By our own rule, a cell is partly crystallised if its cations' strongest Bragg peak is over half a perfect crystal's. Glassy ones have 0.15 to 0.4 of it, and some lie between.", "The hybrid's gaps of these glasses can miss those of real films by about 2 eV either way. Silica's is 9.9 eV against a measured 8.9 (Afanas'ev and Stesmans, 2000), and MgO's barriers on GaN are 2.3 eV for holes and 0.1 for electrons, against a measured 1.2 and 2.8 (Supardan and colleagues, 2019)."], "against_photoemission": "This very pair wasn't compared. In the check's La₂O₃ on GaN, the barrier for holes is 0.97 eV below one group's measured value. This design may miss by another amount.", "quench_ps": 13.8, "partly_crystallised": false, "strongest_bragg_peak_of_the_cations": 0.232, "barriers_ev": {"electrons": 1.726, "holes": 0.051}, "r2scan_gap_at_one_k_point_ev": 1.728, "largest_force_left_ev_angstrom": 0.285, "structure_from_learned_potential": {"lattice_angstrom": [[9.567, 5.524, 0.0], [-9.567, 5.524, 0.0], [0.0, 0.0, 49.619]], "sites_fractional": [["Ga", 0.9919, 0.4971, 0.554], ["Ga", 0.1749, 0.826, 0.5642], ["Ga", 0.0015, 0.001, 0.5584], ["Ga", 0.1703, 0.3401, 0.5658], ["Ga", 0.337, 0.6613, 0.5641], ["Ga", 0.3179, 0.155, 0.5676], ["Ga", 0.5012, 0.4912, 0.5672], ["Ga", 0.6567, 0.8292, 0.5703], ["Ga", 0.5021, 0.014, 0.5667], ["Ga", 0.6761, 0.3337, 0.5676], ["Ga", 0.8314, 0.6756, 0.5652], ["Ga", 0.8342, 0.1612, 0.5674], ["N", 0.1675, 0.6582, 0.5501], ["N", 0.3311, 0.9993, 0.5523], ["N", 0.1642, 0.1721, 0.5515], ["N", 0.3389, 0.4962, 0.5518], ["N", 0.4972, 0.8395, 0.5539], ["N", 0.4981, 0.3207, 0.5548], ["N", 0.6601, 0.6663, 0.5535], ["N", 0.8281, 0.9912, 0.5533], ["N", 0.6738, 0.1686, 0.5529], ["N", 0.8294, 0.5075, 0.551], ["N", 0.0074, 0.8348, 0.5526], ["N", 0.9976, 0.3305, 0.5524], ["Ga", 0.1698, 0.6683, 0.5111], ["Ga", 0.3343, 0.0011, 0.5132], ["Ga", 0.1689, 0.169, 0.5121], ["Ga", 0.3349, 0.4996, 0.513], ["Ga", 0.5007, 0.8353, 0.5141], ["Ga", 0.4996, 0.3314, 0.5145], ["Ga", 0.6642, 0.667, 0.514], ["Ga", 0.8297, 0.9979, 0.5131], ["Ga", 0.6673, 0.1669, 0.5136], ["Ga", 0.8287, 0.5004, 0.5116], ["Ga", 0.0008, 0.8317, 0.5124], ["Ga", 0.9999, 0.3292, 0.5122], ["N", 0.0, 0.5, 0.5002], ["N", 0.1667, 0.8333, 0.5002], ["N", 0.0, 0.0, 0.5002], ["N", 0.1667, 0.3333, 0.5002], ["N", 0.3333, 0.6667, 0.5002], ["N", 0.3333, 0.1667, 0.5002], ["N", 0.5, 0.5, 0.5002], ["N", 0.6667, 0.8333, 0.5002], ["N", 0.5, 0.0, 0.5002], ["N", 0.6667, 0.3333, 0.5002], ["N", 0.8333, 0.6667, 0.5002], ["N", 0.8333, 0.1667, 0.5002], ["Ga", 0.0, 0.5, 0.4608], ["Ga", 0.1667, 0.8333, 0.4608], ["Ga", 0.0, 0.0, 0.4608], ["Ga", 0.1667, 0.3333, 0.4608], ["Ga", 0.3333, 0.6667, 0.4608], ["Ga", 0.3333, 0.1667, 0.4608], ["Ga", 0.5, 0.5, 0.4608], ["Ga", 0.6667, 0.8333, 0.4608], ["Ga", 0.5, 0.0, 0.4608], ["Ga", 0.6667, 0.3333, 0.4608], ["Ga", 0.8333, 0.6667, 0.4608], ["Ga", 0.8333, 0.1667, 0.4608], ["N", 0.1667, 0.6667, 0.4479], ["N", 0.3333, 1.0, 0.4479], ["N", 0.1667, 0.1667, 0.4479], ["N", 0.3333, 0.5, 0.4479], ["N", 0.5, 0.8333, 0.4479], ["N", 0.5, 0.3333, 0.4479], ["N", 0.6667, 0.6667, 0.4479], ["N", 0.8333, 1.0, 0.4479], ["N", 0.6667, 0.1667, 0.4479], ["N", 0.8333, 0.5, 0.4479], ["N", 0.0, 0.8333, 0.4479], ["N", 1.0, 0.3333, 0.4479], ["Ga", 0.1667, 0.6667, 0.4084], ["Ga", 0.3333, 1.0, 0.4084], ["Ga", 0.1667, 0.1667, 0.4084], ["Ga", 0.3333, 0.5, 0.4084], ["Ga", 0.5, 0.8333, 0.4084], ["Ga", 0.5, 0.3333, 0.4084], ["Ga", 0.6667, 0.6667, 0.4084], ["Ga", 0.8333, 1.0, 0.4084], ["Ga", 0.6667, 0.1667, 0.4084], ["Ga", 0.8333, 0.5, 0.4084], ["Ga", 0.0, 0.8333, 0.4084], ["Ga", 1.0, 0.3333, 0.4084], ["N", 0.0, 0.5, 0.3955], ["N", 0.1667, 0.8333, 0.3955], ["N", 0.0, 0.0, 0.3955], ["N", 0.1667, 0.3333, 0.3955], ["N", 0.3333, 0.6667, 0.3955], ["N", 0.3333, 0.1667, 0.3955], ["N", 0.5, 0.5, 0.3955], ["N", 0.6667, 0.8333, 0.3955], ["N", 0.5, 0.0, 0.3955], ["N", 0.6667, 0.3333, 0.3955], ["N", 0.8333, 0.6667, 0.3955], ["N", 0.8333, 0.1667, 0.3955], ["Ga", 0.0, 0.5, 0.3561], ["Ga", 0.1667, 0.8333, 0.3561], ["Ga", 0.0, 0.0, 0.3561], ["Ga", 0.1667, 0.3333, 0.3561], ["Ga", 0.3333, 0.6667, 0.3561], ["Ga", 0.3333, 0.1667, 0.3561], ["Ga", 0.5, 0.5, 0.3561], ["Ga", 0.6667, 0.8333, 0.3561], ["Ga", 0.5, 0.0, 0.3561], ["Ga", 0.6667, 0.3333, 0.3561], ["Ga", 0.8333, 0.6667, 0.3561], ["Ga", 0.8333, 0.1667, 0.3561], ["N", 0.1667, 0.6667, 0.3432], ["N", 0.3333, 1.0, 0.3432], ["N", 0.1667, 0.1667, 0.3432], ["N", 0.3333, 0.5, 0.3432], ["N", 0.5, 0.8333, 0.3432], ["N", 0.5, 0.3333, 0.3432], ["N", 0.6667, 0.6667, 0.3432], ["N", 0.8333, 1.0, 0.3432], ["N", 0.6667, 0.1667, 0.3432], ["N", 0.8333, 0.5, 0.3432], ["N", 0.0, 0.8333, 0.3432], ["N", 1.0, 0.3333, 0.3432], ["H", 0.3333, 1.0, 0.3226], ["H", 0.1667, 0.1667, 0.3226], ["H", 0.3333, 0.5, 0.3226], ["H", 0.5, 0.8333, 0.3226], ["H", 0.6667, 0.6667, 0.3226], ["H", 0.6667, 0.1667, 0.3226], ["H", 0.8333, 0.5, 0.3226], ["H", 0.0, 0.8333, 0.3226], ["H", 1.0, 0.3333, 0.3226], ["Ga", 0.999, 0.4978, 0.0093], ["Ga", 0.164, 0.8321, 0.0114], ["Ga", 0.9991, 0.9983, 0.0001], ["Ga", 0.1718, 0.3394, 0.9996], ["Ga", 0.3341, 0.674, 0.9979], ["Ga", 0.3295, 0.1663, 0.9993], ["Ga", 0.5089, 0.4993, 0.997], ["Ga", 0.6684, 0.8304, 0.9984], ["Ga", 0.5036, 0.0023, 0.0002], ["Ga", 0.6685, 0.3319, 1.0], ["Ga", 0.8479, 0.6639, 0.9994], ["Ga", 0.8345, 0.1621, 0.9988], ["N", 0.1672, 0.665, 0.0147], ["N", 0.334, 0.9997, 0.0135], ["N", 0.1649, 0.1685, 0.0126], ["N", 0.3417, 0.5079, 0.0111], ["N", 0.5024, 0.8339, 0.0121], ["N", 0.4989, 0.3302, 0.0123], ["N", 0.6762, 0.6653, 0.0109], ["N", 0.8323, 0.997, 0.0129], ["N", 0.6703, 0.1662, 0.0129], ["N", 0.8329, 0.4971, 0.015], ["N", 0.9992, 0.8345, 0.0153], ["N", 0.0005, 0.331, 0.0132], ["Ga", 0.1691, 0.6656, 0.0549], ["Ga", 0.3374, 0.0041, 0.0536], ["Ga", 0.1665, 0.1667, 0.052], ["Ga", 0.3356, 0.5014, 0.0512], ["Ga", 0.5011, 0.8334, 0.0517], ["Ga", 0.4998, 0.3338, 0.0517], ["Ga", 0.6671, 0.6664, 0.0512], ["Ga", 0.8324, 0.9991, 0.052], ["Ga", 0.6679, 0.167, 0.0521], ["Ga", 0.8306, 0.4998, 0.054], ["Ga", 0.9963, 0.8336, 0.0543], ["Ga", 0.9997, 0.3295, 0.0533], ["N", 0.0, 0.5, 0.0652], ["N", 0.1667, 0.8333, 0.0652], ["N", 0.0, 0.0, 0.0652], ["N", 0.1667, 0.3333, 0.0652], ["N", 0.3333, 0.6667, 0.0652], ["N", 0.3333, 0.1667, 0.0652], ["N", 0.5, 0.5, 0.0652], ["N", 0.6667, 0.8333, 0.0652], ["N", 0.5, 0.0, 0.0652], ["N", 0.6667, 0.3333, 0.0652], ["N", 0.8333, 0.6667, 0.0652], ["N", 0.8333, 0.1667, 0.0652], ["Ga", 0.0, 0.5, 0.1047], ["Ga", 0.1667, 0.8333, 0.1047], ["Ga", 0.0, 0.0, 0.1047], ["Ga", 0.1667, 0.3333, 0.1047], ["Ga", 0.3333, 0.6667, 0.1047], ["Ga", 0.3333, 0.1667, 0.1047], ["Ga", 0.5, 0.5, 0.1047], ["Ga", 0.6667, 0.8333, 0.1047], ["Ga", 0.5, 0.0, 0.1047], ["Ga", 0.6667, 0.3333, 0.1047], ["Ga", 0.8333, 0.6667, 0.1047], ["Ga", 0.8333, 0.1667, 0.1047], ["N", 0.1667, 0.6667, 0.1176], ["N", 0.3333, 1.0, 0.1176], ["N", 0.1667, 0.1667, 0.1176], ["N", 0.3333, 0.5, 0.1176], ["N", 0.5, 0.8333, 0.1176], ["N", 0.5, 0.3333, 0.1176], ["N", 0.6667, 0.6667, 0.1176], ["N", 0.8333, 1.0, 0.1176], ["N", 0.6667, 0.1667, 0.1176], ["N", 0.8333, 0.5, 0.1176], ["N", 0.0, 0.8333, 0.1176], ["N", 1.0, 0.3333, 0.1176], ["Ga", 0.1667, 0.6667, 0.157], ["Ga", 0.3333, 1.0, 0.157], ["Ga", 0.1667, 0.1667, 0.157], ["Ga", 0.3333, 0.5, 0.157], ["Ga", 0.5, 0.8333, 0.157], ["Ga", 0.5, 0.3333, 0.157], ["Ga", 0.6667, 0.6667, 0.157], ["Ga", 0.8333, 1.0, 0.157], ["Ga", 0.6667, 0.1667, 0.157], ["Ga", 0.8333, 0.5, 0.157], ["Ga", 0.0, 0.8333, 0.157], ["Ga", 1.0, 0.3333, 0.157], ["N", 0.0, 0.5, 0.1699], ["N", 0.1667, 0.8333, 0.1699], ["N", 0.0, 0.0, 0.1699], ["N", 0.1667, 0.3333, 0.1699], ["N", 0.3333, 0.6667, 0.1699], ["N", 0.3333, 0.1667, 0.1699], ["N", 0.5, 0.5, 0.1699], ["N", 0.6667, 0.8333, 0.1699], ["N", 0.5, 0.0, 0.1699], ["N", 0.6667, 0.3333, 0.1699], ["N", 0.8333, 0.6667, 0.1699], ["N", 0.8333, 0.1667, 0.1699], ["Ga", 0.0, 0.5, 0.2094], ["Ga", 0.1667, 0.8333, 0.2094], ["Ga", 0.0, 0.0, 0.2094], ["Ga", 0.1667, 0.3333, 0.2094], ["Ga", 0.3333, 0.6667, 0.2094], ["Ga", 0.3333, 0.1667, 0.2094], ["Ga", 0.5, 0.5, 0.2094], ["Ga", 0.6667, 0.8333, 0.2094], ["Ga", 0.5, 0.0, 0.2094], ["Ga", 0.6667, 0.3333, 0.2094], ["Ga", 0.8333, 0.6667, 0.2094], ["Ga", 0.8333, 0.1667, 0.2094], ["N", 0.1667, 0.6667, 0.2223], ["N", 0.3333, 1.0, 0.2223], ["N", 0.1667, 0.1667, 0.2223], ["N", 0.3333, 0.5, 0.2223], ["N", 0.5, 0.8333, 0.2223], ["N", 0.5, 0.3333, 0.2223], ["N", 0.6667, 0.6667, 0.2223], ["N", 0.8333, 1.0, 0.2223], ["N", 0.6667, 0.1667, 0.2223], ["N", 0.8333, 0.5, 0.2223], ["N", 0.0, 0.8333, 0.2223], ["N", 1.0, 0.3333, 0.2223], ["H", 0.3333, 1.0, 0.2428], ["H", 0.1667, 0.1667, 0.2428], ["H", 0.3333, 0.5, 0.2428], ["H", 0.5, 0.8333, 0.2428], ["H", 0.6667, 0.6667, 0.2428], ["H", 0.6667, 0.1667, 0.2428], ["H", 0.8333, 0.5, 0.2428], ["H", 0.0, 0.8333, 0.2428], ["H", 1.0, 0.3333, 0.2428], ["O", 0.5404, 0.2923, 0.8859], ["O", 0.7074, 0.9812, 0.8887], ["O", 0.8607, 0.1427, 0.6029], ["O", 0.4863, 0.0129, 0.9634], ["O", 0.1184, 0.0232, 0.7215], ["O", 0.8776, 0.6285, 0.699], ["O", 0.3587, 0.3705, 0.8438], ["O", 0.2587, 0.9401, 0.6584], ["Sr", 0.7837, 0.4018, 0.7942], ["Sr", 0.6178, 0.4714, 0.8503], ["O", 0.2225, 0.0954, 0.601], ["La", 0.0077, 0.4904, 0.6827], ["Sr", 0.7131, 0.8308, 0.6489], ["O", 0.8997, 0.7929, 0.7636], ["O", 0.9828, 0.3337, 0.6491], ["La", 0.9368, 0.6387, 0.7441], ["La", 0.6549, 0.0071, 0.9354], ["O", 0.4999, 0.0637, 0.6032], ["La", 0.0811, 0.171, 0.9342], ["O", 0.4092, 0.6042, 0.7612], ["O", 0.849, 0.1591, 0.9618], ["La", 0.677, 0.1866, 0.8725], ["O", 0.0296, 0.5373, 0.7748], ["O", 0.9234, 0.6735, 0.9653], ["La", 0.0826, 0.5295, 0.6161], ["La", 0.3798, 0.1563, 0.6377], ["O", 0.5978, 0.3028, 0.6543], ["La", 0.3852, 0.5392, 0.8096], ["O", 0.9893, 0.2363, 0.7356], ["La", 0.509, 0.7871, 0.8601], ["La", 0.0583, 0.8615, 0.6867], ["O", 0.4228, 0.2941, 0.7187], ["La", 0.5289, 0.848, 0.7674], ["O", 0.248, 0.6315, 0.6523], ["O", 0.8372, 0.7135, 0.6011], ["La", 0.5153, 0.2759, 0.935], ["O", 0.9909, 0.9663, 0.9639], ["La", 0.2082, 0.4096, 0.8745], ["La", 0.3606, 0.5417, 0.9386], ["O", 0.9685, 0.6081, 0.6445], ["La", 0.7334, 0.1554, 0.732], ["O", 0.2263, 0.3371, 0.7827], ["O", 0.6985, 0.3576, 0.9644], ["La", 0.962, 0.0265, 0.7562], ["O", 0.7076, 0.74, 0.8555], ["La", 0.8858, 0.96, 0.8682], ["La", 0.6437, 0.4241, 0.6966], ["La", 0.3162, 0.0056, 0.7431], ["O", 0.7635, 0.3708, 0.6009], ["O", 0.6565, 0.2816, 0.8329], ["La", 0.1594, 0.4592, 0.7523], ["O", 0.5084, 0.4619, 0.6038], ["O", 0.3042, 0.6998, 0.9622], ["O", 0.267, 0.0304, 0.8357], ["O", 0.7424, 0.9538, 0.7447], ["O", 0.3407, 0.0195, 0.9135], ["O", 0.1731, 0.7784, 0.7165], ["La", 0.7855, 0.7467, 0.8067], ["O", 0.9643, 0.9334, 0.9087], ["O", 0.5929, 0.5816, 0.6599], ["O", 0.3299, 0.8761, 0.7807], ["O", 0.0373, 0.3295, 0.9083], ["Sr", 0.9053, 0.3807, 0.9414], ["La", 0.4755, 0.3935, 0.7614], ["O", 0.3958, 0.6205, 0.8957], ["La", 0.2558, 0.9086, 0.9491], ["O", 0.4822, 0.9579, 0.7257], ["O", 0.5438, 0.8952, 0.6628], ["O", 0.5579, 0.7822, 0.8108], ["Sr", 0.1404, 0.7109, 0.8138], ["La", 0.7257, 0.5211, 0.6289], ["Sr", 0.0568, 0.8547, 0.6214], ["O", 0.2938, 0.3054, 0.9115], ["O", 0.5879, 0.5127, 0.8014], ["La", 0.0433, 0.1735, 0.6302], ["La", 0.3604, 0.7704, 0.6937], ["O", 0.519, 0.4934, 0.9598], ["Sr", 0.7224, 0.1889, 0.6345], ["O", 0.2654, 0.6021, 0.84], ["O", 0.6185, 0.8312, 0.6061], ["Sr", 0.2038, 0.2658, 0.7016], ["La", 0.1822, 0.1595, 0.8148], ["O", 0.0987, 0.1597, 0.8614], ["O", 0.7903, 0.3265, 0.6986], ["O", 0.1703, 0.3588, 0.6025], ["La", 0.4109, 0.8422, 0.6234], ["O", 0.5045, 0.9897, 0.853], ["O", 0.6467, 0.1375, 0.7751], ["La", 0.3823, 0.5058, 0.635], ["O", 0.1864, 0.7781, 0.5991], ["O", 0.2663, 0.2785, 0.6543], ["La", 0.8267, 0.7731, 0.9403], ["O", 0.2118, 0.5122, 0.7066], ["O", 0.3079, 0.1355, 0.9629], ["La", 0.4719, 0.076, 0.8108], ["O", 0.9506, 0.9958, 0.807], ["O", 0.9645, 0.9578, 0.655], ["O", 0.3244, 0.6315, 0.6005], ["O", 0.1662, 0.3616, 0.9634], ["O", 0.6942, 0.2157, 0.9189], ["O", 0.7049, 0.4492, 0.7476], ["La", 0.3053, 0.1409, 0.8775], ["O", 0.8913, 0.6272, 0.8199], ["O", 0.3622, 0.1661, 0.7796], ["O", 0.6672, 0.8251, 0.9609]]}, "structure_after_r2scan": {"lattice_angstrom": [[9.567, 5.524, 0.0], [-9.567, 5.524, 0.0], [0.0, 0.0, 49.619]], "sites_fractional": [["Ga", 0.9913, 0.4971, 0.5549], ["Ga", 0.1718, 0.8269, 0.5647], ["Ga", 0.0024, 0.0014, 0.5599], ["Ga", 0.1689, 0.3401, 0.566], ["Ga", 0.3346, 0.661, 0.5637], ["Ga", 0.3169, 0.1546, 0.5683], ["Ga", 0.4994, 0.4912, 0.567], ["Ga", 0.6561, 0.8283, 0.5702], ["Ga", 0.5011, 0.0163, 0.5661], ["Ga", 0.6741, 0.334, 0.5677], ["Ga", 0.8313, 0.6756, 0.5653], ["Ga", 0.8323, 0.1614, 0.5675], ["N", 0.1658, 0.6594, 0.5502], ["N", 0.3289, 0.9992, 0.5522], ["N", 0.1642, 0.1726, 0.5517], ["N", 0.3376, 0.4962, 0.5516], ["N", 0.4967, 0.8402, 0.5538], ["N", 0.4967, 0.3208, 0.5547], ["N", 0.6593, 0.6657, 0.5533], ["N", 0.8285, 0.9917, 0.5536], ["N", 0.6733, 0.1701, 0.5526], ["N", 0.829, 0.5073, 0.551], ["N", 0.0061, 0.8352, 0.5522], ["N", 0.9965, 0.3304, 0.5522], ["Ga", 0.1693, 0.6682, 0.5115], ["Ga", 0.3337, 0.001, 0.5134], ["Ga", 0.1686, 0.1689, 0.5127], ["Ga", 0.3347, 0.4993, 0.5131], ["Ga", 0.5008, 0.8356, 0.5143], ["Ga", 0.4991, 0.331, 0.5148], ["Ga", 0.6641, 0.6669, 0.5142], ["Ga", 0.8302, 0.9978, 0.5137], ["Ga", 0.6674, 0.1672, 0.5137], ["Ga", 0.8289, 0.5006, 0.5119], ["Ga", 0.0008, 0.8324, 0.5127], ["Ga", 0.9997, 0.3295, 0.5125], ["N", 0.0, 0.5, 0.5002], ["N", 0.1667, 0.8333, 0.5002], ["N", 0.0, 0.0, 0.5002], ["N", 0.1667, 0.3333, 0.5002], ["N", 0.3333, 0.6667, 0.5002], ["N", 0.3333, 0.1667, 0.5002], ["N", 0.5, 0.5, 0.5002], ["N", 0.6667, 0.8333, 0.5002], ["N", 0.5, 0.0, 0.5002], ["N", 0.6667, 0.3333, 0.5002], ["N", 0.8333, 0.6667, 0.5002], ["N", 0.8333, 0.1667, 0.5002], ["Ga", 0.0, 0.5, 0.4608], ["Ga", 0.1667, 0.8333, 0.4608], ["Ga", 0.0, 0.0, 0.4608], ["Ga", 0.1667, 0.3333, 0.4608], ["Ga", 0.3333, 0.6667, 0.4608], ["Ga", 0.3333, 0.1667, 0.4608], ["Ga", 0.5, 0.5, 0.4608], ["Ga", 0.6667, 0.8333, 0.4608], ["Ga", 0.5, 0.0, 0.4608], ["Ga", 0.6667, 0.3333, 0.4608], ["Ga", 0.8333, 0.6667, 0.4608], ["Ga", 0.8333, 0.1667, 0.4608], ["N", 0.1667, 0.6667, 0.4479], ["N", 0.3333, 1.0, 0.4479], ["N", 0.1667, 0.1667, 0.4479], ["N", 0.3333, 0.5, 0.4479], ["N", 0.5, 0.8333, 0.4479], ["N", 0.5, 0.3333, 0.4479], ["N", 0.6667, 0.6667, 0.4479], ["N", 0.8333, 1.0, 0.4479], ["N", 0.6667, 0.1667, 0.4479], ["N", 0.8333, 0.5, 0.4479], ["N", 0.0, 0.8333, 0.4479], ["N", 1.0, 0.3333, 0.4479], ["Ga", 0.1667, 0.6667, 0.4084], ["Ga", 0.3333, 1.0, 0.4084], ["Ga", 0.1667, 0.1667, 0.4084], ["Ga", 0.3333, 0.5, 0.4084], ["Ga", 0.5, 0.8333, 0.4084], ["Ga", 0.5, 0.3333, 0.4084], ["Ga", 0.6667, 0.6667, 0.4084], ["Ga", 0.8333, 1.0, 0.4084], ["Ga", 0.6667, 0.1667, 0.4084], ["Ga", 0.8333, 0.5, 0.4084], ["Ga", 0.0, 0.8333, 0.4084], ["Ga", 1.0, 0.3333, 0.4084], ["N", 0.0, 0.5, 0.3955], ["N", 0.1667, 0.8333, 0.3955], ["N", 0.0, 0.0, 0.3955], ["N", 0.1667, 0.3333, 0.3955], ["N", 0.3333, 0.6667, 0.3955], ["N", 0.3333, 0.1667, 0.3955], ["N", 0.5, 0.5, 0.3955], ["N", 0.6667, 0.8333, 0.3955], ["N", 0.5, 0.0, 0.3955], ["N", 0.6667, 0.3333, 0.3955], ["N", 0.8333, 0.6667, 0.3955], ["N", 0.8333, 0.1667, 0.3955], ["Ga", 0.0, 0.5, 0.3561], ["Ga", 0.1667, 0.8333, 0.3561], ["Ga", 0.0, 0.0, 0.3561], ["Ga", 0.1667, 0.3333, 0.3561], ["Ga", 0.3333, 0.6667, 0.3561], ["Ga", 0.3333, 0.1667, 0.3561], ["Ga", 0.5, 0.5, 0.3561], ["Ga", 0.6667, 0.8333, 0.3561], ["Ga", 0.5, 0.0, 0.3561], ["Ga", 0.6667, 0.3333, 0.3561], ["Ga", 0.8333, 0.6667, 0.3561], ["Ga", 0.8333, 0.1667, 0.3561], ["N", 0.1667, 0.6667, 0.3432], ["N", 0.3333, 1.0, 0.3432], ["N", 0.1667, 0.1667, 0.3432], ["N", 0.3333, 0.5, 0.3432], ["N", 0.5, 0.8333, 0.3432], ["N", 0.5, 0.3333, 0.3432], ["N", 0.6667, 0.6667, 0.3432], ["N", 0.8333, 1.0, 0.3432], ["N", 0.6667, 0.1667, 0.3432], ["N", 0.8333, 0.5, 0.3432], ["N", 0.0, 0.8333, 0.3432], ["N", 1.0, 0.3333, 0.3432], ["H", 0.3333, 1.0, 0.3226], ["H", 0.1667, 0.1667, 0.3226], ["H", 0.3333, 0.5, 0.3226], ["H", 0.5, 0.8333, 0.3226], ["H", 0.6667, 0.6667, 0.3226], ["H", 0.6667, 0.1667, 0.3226], ["H", 0.8333, 0.5, 0.3226], ["H", 0.0, 0.8333, 0.3226], ["H", 1.0, 0.3333, 0.3226], ["Ga", 0.9993, 0.4995, 0.008], ["Ga", 0.1624, 0.8311, 0.0105], ["Ga", 0.0007, 0.0005, 0.9999], ["Ga", 0.171, 0.3401, 0.9986], ["Ga", 0.3332, 0.6748, 0.9981], ["Ga", 0.33, 0.1679, 0.9992], ["Ga", 0.511, 0.5014, 0.9972], ["Ga", 0.6671, 0.832, 0.9984], ["Ga", 0.5033, 0.0022, 0.9992], ["Ga", 0.6687, 0.3329, 0.9993], ["Ga", 0.8496, 0.6645, 0.9997], ["Ga", 0.8342, 0.1626, 0.9982], ["N", 0.1668, 0.6655, 0.0152], ["N", 0.3334, 0.9996, 0.0132], ["N", 0.1659, 0.1708, 0.0127], ["N", 0.3419, 0.5083, 0.011], ["N", 0.5018, 0.835, 0.0125], ["N", 0.4998, 0.3314, 0.0124], ["N", 0.678, 0.6678, 0.0112], ["N", 0.833, 0.9982, 0.0127], ["N", 0.6695, 0.1663, 0.0126], ["N", 0.833, 0.4973, 0.0151], ["N", 0.9997, 0.8363, 0.0156], ["N", 0.0003, 0.3324, 0.0129], ["Ga", 0.1686, 0.6656, 0.0547], ["Ga", 0.3371, 0.0037, 0.053], ["Ga", 0.1665, 0.1673, 0.0517], ["Ga", 0.3356, 0.5013, 0.0508], ["Ga", 0.501, 0.8338, 0.0516], ["Ga", 0.5, 0.3339, 0.0515], ["Ga", 0.6675, 0.6668, 0.051], ["Ga", 0.8325, 0.9994, 0.0516], ["Ga", 0.6677, 0.1669, 0.0516], ["Ga", 0.8308, 0.4996, 0.0537], ["Ga", 0.9966, 0.8339, 0.0541], ["Ga", 0.9997, 0.33, 0.0527], ["N", 0.0, 0.5, 0.0652], ["N", 0.1667, 0.8333, 0.0652], ["N", 0.0, 0.0, 0.0652], ["N", 0.1667, 0.3333, 0.0652], ["N", 0.3333, 0.6667, 0.0652], ["N", 0.3333, 0.1667, 0.0652], ["N", 0.5, 0.5, 0.0652], ["N", 0.6667, 0.8333, 0.0652], ["N", 0.5, 0.0, 0.0652], ["N", 0.6667, 0.3333, 0.0652], ["N", 0.8333, 0.6667, 0.0652], ["N", 0.8333, 0.1667, 0.0652], ["Ga", 0.0, 0.5, 0.1047], ["Ga", 0.1667, 0.8333, 0.1047], ["Ga", 0.0, 0.0, 0.1047], ["Ga", 0.1667, 0.3333, 0.1047], ["Ga", 0.3333, 0.6667, 0.1047], ["Ga", 0.3333, 0.1667, 0.1047], ["Ga", 0.5, 0.5, 0.1047], ["Ga", 0.6667, 0.8333, 0.1047], ["Ga", 0.5, 0.0, 0.1047], ["Ga", 0.6667, 0.3333, 0.1047], ["Ga", 0.8333, 0.6667, 0.1047], ["Ga", 0.8333, 0.1667, 0.1047], ["N", 0.1667, 0.6667, 0.1176], ["N", 0.3333, 1.0, 0.1176], ["N", 0.1667, 0.1667, 0.1176], ["N", 0.3333, 0.5, 0.1176], ["N", 0.5, 0.8333, 0.1176], ["N", 0.5, 0.3333, 0.1176], ["N", 0.6667, 0.6667, 0.1176], ["N", 0.8333, 1.0, 0.1176], ["N", 0.6667, 0.1667, 0.1176], ["N", 0.8333, 0.5, 0.1176], ["N", 0.0, 0.8333, 0.1176], ["N", 1.0, 0.3333, 0.1176], ["Ga", 0.1667, 0.6667, 0.157], ["Ga", 0.3333, 1.0, 0.157], ["Ga", 0.1667, 0.1667, 0.157], ["Ga", 0.3333, 0.5, 0.157], ["Ga", 0.5, 0.8333, 0.157], ["Ga", 0.5, 0.3333, 0.157], ["Ga", 0.6667, 0.6667, 0.157], ["Ga", 0.8333, 1.0, 0.157], ["Ga", 0.6667, 0.1667, 0.157], ["Ga", 0.8333, 0.5, 0.157], ["Ga", 0.0, 0.8333, 0.157], ["Ga", 1.0, 0.3333, 0.157], ["N", 0.0, 0.5, 0.1699], ["N", 0.1667, 0.8333, 0.1699], ["N", 0.0, 0.0, 0.1699], ["N", 0.1667, 0.3333, 0.1699], ["N", 0.3333, 0.6667, 0.1699], ["N", 0.3333, 0.1667, 0.1699], ["N", 0.5, 0.5, 0.1699], ["N", 0.6667, 0.8333, 0.1699], ["N", 0.5, 0.0, 0.1699], ["N", 0.6667, 0.3333, 0.1699], ["N", 0.8333, 0.6667, 0.1699], ["N", 0.8333, 0.1667, 0.1699], ["Ga", 0.0, 0.5, 0.2094], ["Ga", 0.1667, 0.8333, 0.2094], ["Ga", 0.0, 0.0, 0.2094], ["Ga", 0.1667, 0.3333, 0.2094], ["Ga", 0.3333, 0.6667, 0.2094], ["Ga", 0.3333, 0.1667, 0.2094], ["Ga", 0.5, 0.5, 0.2094], ["Ga", 0.6667, 0.8333, 0.2094], ["Ga", 0.5, 0.0, 0.2094], ["Ga", 0.6667, 0.3333, 0.2094], ["Ga", 0.8333, 0.6667, 0.2094], ["Ga", 0.8333, 0.1667, 0.2094], ["N", 0.1667, 0.6667, 0.2223], ["N", 0.3333, 1.0, 0.2223], ["N", 0.1667, 0.1667, 0.2223], ["N", 0.3333, 0.5, 0.2223], ["N", 0.5, 0.8333, 0.2223], ["N", 0.5, 0.3333, 0.2223], ["N", 0.6667, 0.6667, 0.2223], ["N", 0.8333, 1.0, 0.2223], ["N", 0.6667, 0.1667, 0.2223], ["N", 0.8333, 0.5, 0.2223], ["N", 0.0, 0.8333, 0.2223], ["N", 1.0, 0.3333, 0.2223], ["H", 0.3333, 1.0, 0.2428], ["H", 0.1667, 0.1667, 0.2428], ["H", 0.3333, 0.5, 0.2428], ["H", 0.5, 0.8333, 0.2428], ["H", 0.6667, 0.6667, 0.2428], ["H", 0.6667, 0.1667, 0.2428], ["H", 0.8333, 0.5, 0.2428], ["H", 0.0, 0.8333, 0.2428], ["H", 1.0, 0.3333, 0.2428], ["O", 0.5398, 0.3066, 0.8859], ["O", 0.6889, 0.9977, 0.886], ["O", 0.8508, 0.144, 0.6032], ["O", 0.4853, 0.0093, 0.9626], ["O", 0.1079, 0.0669, 0.7225], ["O", 0.8602, 0.6769, 0.6997], ["O", 0.3405, 0.3734, 0.8423], ["O", 0.25, 0.9433, 0.6617], ["Sr", 0.7586, 0.4348, 0.793], ["Sr", 0.6061, 0.4912, 0.8494], ["O", 0.2183, 0.0933, 0.6012], ["La", 0.9874, 0.4981, 0.6847], ["Sr", 0.7014, 0.8372, 0.65], ["O", 0.957, 0.8607, 0.7712], ["O", 0.9721, 0.3371, 0.6517], ["La", 0.9275, 0.6815, 0.7453], ["La", 0.6579, 0.0138, 0.9334], ["O", 0.4974, 0.0683, 0.6021], ["La", 0.0875, 0.1706, 0.9318], ["O", 0.38, 0.6002, 0.7622], ["O", 0.8471, 0.1591, 0.9616], ["La", 0.677, 0.2072, 0.8713], ["O", 0.004, 0.5644, 0.7748], ["O", 0.9342, 0.6779, 0.9665], ["La", 0.077, 0.5328, 0.6178], ["La", 0.3723, 0.1619, 0.64], ["O", 0.5896, 0.3107, 0.655], ["La", 0.3563, 0.5481, 0.8108], ["O", 0.9726, 0.2599, 0.7333], ["La", 0.4877, 0.8055, 0.8607], ["La", 0.0445, 0.899, 0.6897], ["O", 0.4138, 0.3324, 0.7189], ["La", 0.4976, 0.8444, 0.7654], ["O", 0.249, 0.641, 0.6508], ["O", 0.8395, 0.7155, 0.6008], ["La", 0.5118, 0.2833, 0.9343], ["O", 0.9992, 0.9696, 0.9641], ["La", 0.215, 0.4162, 0.8769], ["La", 0.3666, 0.5487, 0.9395], ["O", 0.9559, 0.6069, 0.6451], ["La", 0.7126, 0.167, 0.7324], ["O", 0.1664, 0.3276, 0.7837], ["O", 0.6996, 0.3612, 0.9641], ["La", 0.9702, 0.0771, 0.7592], ["O", 0.6795, 0.7583, 0.8533], ["La", 0.8726, 0.9737, 0.8676], ["La", 0.6333, 0.4628, 0.6987], ["La", 0.305, 0.0293, 0.7447], ["O", 0.7583, 0.3744, 0.601], ["O", 0.6403, 0.2971, 0.8311], ["La", 0.1289, 0.4768, 0.7538], ["O", 0.502, 0.4615, 0.6034], ["O", 0.2953, 0.698, 0.9633], ["O", 0.2348, 0.011, 0.8324], ["O", 0.7364, 0.9771, 0.7536], ["O", 0.3174, 0.0123, 0.9132], ["O", 0.1573, 0.8159, 0.7184], ["La", 0.7623, 0.7768, 0.8063], ["O", 0.9227, 0.9305, 0.9108], ["O", 0.5826, 0.5893, 0.6592], ["O", 0.3187, 0.8941, 0.7795], ["O", 0.0274, 0.3188, 0.9072], ["Sr", 0.9069, 0.3787, 0.9407], ["La", 0.4538, 0.4122, 0.7627], ["O", 0.3939, 0.6359, 0.8976], ["La", 0.2501, 0.9074, 0.9498], ["O", 0.4696, 0.9691, 0.7248], ["O", 0.542, 0.9237, 0.6603], ["O", 0.5172, 0.7982, 0.8105], ["Sr", 0.1113, 0.7551, 0.8131], ["La", 0.7165, 0.5229, 0.6291], ["Sr", 0.0513, 0.8509, 0.6245], ["O", 0.3082, 0.3308, 0.9144], ["O", 0.5675, 0.5376, 0.8023], ["La", 0.0334, 0.1798, 0.6315], ["La", 0.3346, 0.8077, 0.6908], ["O", 0.5282, 0.5015, 0.9603], ["Sr", 0.7108, 0.1905, 0.6351], ["O", 0.2566, 0.6057, 0.8445], ["O", 0.6128, 0.8238, 0.6058], ["Sr", 0.1961, 0.3028, 0.7022], ["La", 0.1611, 0.1641, 0.8175], ["O", 0.1121, 0.1521, 0.8681], ["O", 0.7792, 0.3659, 0.7055], ["O", 0.1635, 0.3582, 0.6023], ["La", 0.4108, 0.8455, 0.6214], ["O", 0.4788, 0.0216, 0.8559], ["O", 0.6145, 0.186, 0.7704], ["La", 0.3753, 0.5088, 0.6345], ["O", 0.1795, 0.7795, 0.5995], ["O", 0.2565, 0.2822, 0.6552], ["La", 0.8209, 0.7733, 0.9422], ["O", 0.1898, 0.5493, 0.7084], ["O", 0.3105, 0.1407, 0.963], ["La", 0.4601, 0.0913, 0.8096], ["O", 0.9199, 0.0173, 0.8192], ["O", 0.9507, 0.9638, 0.6533], ["O", 0.3181, 0.6307, 0.5996], ["O", 0.1618, 0.3614, 0.9627], ["O", 0.6899, 0.2214, 0.9182], ["O", 0.6875, 0.5133, 0.7482], ["La", 0.3133, 0.1268, 0.8743], ["O", 0.8605, 0.6524, 0.8215], ["O", 0.3342, 0.1793, 0.7815], ["O", 0.6583, 0.825, 0.9613]]}, "definitions": "The barrier for holes is the channel's valence edge less the insulator's, and that for electrons is the insulator's conduction edge less the channel's. By our own rule, the glass's valence edge passes over one filled level for every 20 anions, which in oxides usually puts it 0.2 to 0.7 eV under the highest, and with nitrogen can put it further. Its conduction edge passes over up to as many empty levels that are spread over fewer than ten atoms.", "run_times": ["r²SCAN and HSE06 on the channel's crystal (4 atoms): 11 s on 16 vCPUs (Intel Xeon).", "melt, quench and vibrations of the glass with PET-MAD, 6 runs (96 atoms): 636 to 1,810 s each on 4 vCPUs (AMD EPYC, Intel Xeon).", "r²SCAN relaxation of the glass in the DFT code, 6 runs (96 atoms): 175 to 1,143 s each on 16 vCPUs (Intel Xeon).", "levels of the glass in the DFT code, once with HSE06 and twice with dielectric-dependent PBE0, 6 runs (96 atoms): 514 to 843 s each on 16 vCPUs (Intel Xeon).", "melt and quench of the insulator on the channel with PET-MAD, 10 runs (273 atoms): 1,053 to 2,240 s each on 16 vCPUs (AMD EPYC).", "r²SCAN relaxation of the stack in the DFT code, 10 runs (363 atoms): 537 to 1,832 s each on 16 vCPUs (AMD EPYC, Intel Xeon)."]}